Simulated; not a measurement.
{"formula": "InGaO3", "space_group": "P6_3/mmc", "property": "the gap in a hybrid made for molecules, with unscreened exchange at long range", "method": {"name": "a long-range corrected hybrid, starting from the crystal as relaxed in r²SCAN", "program": "dft", "settings": {"hybrid": "CAM-B3LYP"}, "run_in": "CAM-B3LYP", "as_run": ["The DFT code calculated the crystal as relaxed in r²SCAN, with no atom moved, in CAM-B3LYP, which has 19% exact exchange at short range and 65% at long range, with parameters fitted to molecules."], "in_general": "CAM-B3LYP (Yanai et al., 2004) and LC-ωPBE (Vydrov and Scuseria, 2006) lack a crystal's screening. Spin–orbit coupling and zero-point motion are left out. Allowing for those, in our tests CAM-B3LYP's gaps were 1 to 3 eV too wide in semiconductors and main-group oxides, and LC-ωPBE's 4 to 5, reaching 5 and 7 with partly filled d shells. CAM-B3LYP was within about 1 eV in alkali halides and alkaline-earth fluorides. The DFT code gives the levels and the moments. Our own scripts find the band edges, taking levels between the k-mesh's points from a like hybrid of shorter range."}, "notes": ["The DFT code calculated the crystal as relaxed in r²SCAN, with no atom moved, in CAM-B3LYP, which has 19% exact exchange at short range and 65% at long range, with parameters fitted to molecules."], "values": {"band_gap_by_CAM-B3LYP_in_eV": 6.37}, "structure": {"cell": {"a": 3.321, "c": 12.045}, "sites": [["In", "2a", 0, 0, 0], ["Ga", "2c", "1/3", "2/3", 0.25], ["O", "2b", 0, 0, 0.25], ["O", "4f", "1/3", "2/3", 0.0875]], "relaxed_in": "r²SCAN", "starting_structure": "a measured one from the Crystallography Open Database"}, "notes_on_the_results": {"notes": ["Band gap (CAM-B3LYP): 6.37 eV, indirect, from a point near k = (0.25, 0, 0) to Γ. The least direct gap is 6.59 eV, at Γ. r²SCAN's own gap is 2.22 eV, and its least direct gap is 2.46 eV. Here k is in the reciprocal axes of the conventional cell."]}, "run_times": {"this_calculation": ["CAM-B3LYP single point (10 atoms, 98 k-points): 14 s on 16 vCPUs (AMD EPYC).", "The DFT code, double-range-separated hybrid single point with band energies (10 atoms, 98 k-points, bands at 5 k-points): 25 s on 16 vCPUs (AMD EPYC).", "Together these used 10 vCPU-minutes."]}}